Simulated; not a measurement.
{"formula": "Cs2Na2B10O17", "space_group": "C2/c", "property": "orbital make-up of the electronic states", "method": {"name": "r²SCAN, with Löwdin's projections of the states", "program": "our DFT code", "known_error": "In our tests on 61 crystals, our DFT code and VASP agreed within 0.05 eV on a centre and 1 point on a share nine times in ten, but another choice of orbitals often changes a share by 10 to 60% of itself, and typically moves a centre by 0.1 eV, or by 0.3 for an early metal's d and 0.7 for a metal's p."}, "notes": ["Our DFT code projects the states on free atoms' orbitals, made orthogonal by Löwdin's method, and our own script averages over energy, so counts and shares are approximate.", "A shell's centre is the mean energy of the middle 80% of its filled states, over all its element's atoms, and its marks are the means around their 10% and 90% points. Its count includes its share of the bonds, so a formally empty shell has one too.", "What a shell has below the lowest energy that is counted, as in the 2s bands of N, O and F, is left out, so its count can be short.", "Energies are from the valence-band top, and states are counted down to −12 eV, or −17 for Cs 5p. A shell may have gaps between its marks, so its centre is a mean and needn't be a level. Weight in a distant band can pull a mark far out, and the centre too.", "The shares of the highest filled and the lowest empty state are means over any states that are degenerate with them. Those within 0.3 eV can differ, since a flatter band nearby can outweigh that state.", "The empty d shell of Cs isn't projected on, so the other atoms' shares take in part of that weight.", "These states are calculated without spin–orbit coupling, which would split Cs 5p.", "The remaining notes are on the crystal's structure and ground state.", "The gap in r²SCAN is typically 20 to 30% too narrow, by our tests."], "caution": "Some of these results are doubtful; see the notes after them.", "values": {"filled_shells": {"Cs 5p": {"electrons_per_atom": 5.9, "centre_eV": -6.59, "lower_mark_eV": -7.0, "upper_mark_eV": -5.6}, "B 2p": {"electrons_per_atom": 1.1, "centre_eV": -5.23, "lower_mark_eV": -7.6, "upper_mark_eV": -2.4}, "O 2p": {"electrons_per_atom": 4.9, "centre_eV": -3.15, "lower_mark_eV": -7.4, "upper_mark_eV": -0.7}}, "shares_within_0.3_eV_of_the_valence_band_top_percent": {"O 2p": 96, "B 2p": 1, "the rest": 2}, "shares_within_0.3_eV_of_the_conduction_band_bottom_percent": {"O 2p": 3, "B 2p": 2, "the rest": 95}, "shares_of_the_highest_filled_state_percent": {"O 2p": 97, "B 2p": 1, "the rest": 2}, "shares_of_the_lowest_empty_state_percent": {"B 2p": 2, "O 2p": 2, "the rest": 97}}, "structure": {"cell": {"a": 21.751, "b": 6.574, "c": 11.062, "beta": 105.41}, "sites": [["Cs", "8f", 0.0616, 0.1929, 0.0977], ["Na", "8f", 0.2339, 0.0405, 0.184], ["B", "8f", 0.0558, 0.2994, 0.7381], ["B", "8f", 0.1463, 0.3204, 0.6434], ["B", "8f", 0.1566, 0.1365, 0.8523], ["B", "8f", 0.168, 0.2221, 0.4396], ["B", "8f", 0.1814, 0.4273, 0.007], ["O", "4e", 0, 0.6119, 0.25], ["O", "8f", 0.0791, 0.3621, 0.6422], ["O", "8f", 0.0853, 0.1565, 0.8226], ["O", "8f", 0.1462, 0.1761, 0.5404], ["O", "8f", 0.1733, 0.0818, 0.3533], ["O", "8f", 0.1747, 0.4825, 0.1216], ["O", "8f", 0.1818, 0.2262, 0.979], ["O", "8f", 0.1822, 0.2333, 0.7596], ["O", "8f", 0.185, 0.4222, 0.4201]], "relaxed_in": "r²SCAN", "starting_structure": "a measured one from the Crystallography Open Database"}, "ground_state": {"method": "r²SCAN", "program": "our DFT code", "energy_above_hull_meV_per_atom": 0, "magnetic_order": "none"}, "notes_on_the_results": {"notes": ["The highest energy at which Cs 5p holds most of the states is −6.43 eV, with no empty range between that and the next filled states.", "The rest of the states lies in shells that aren't named, such as most elements' outer s, or in no orbital, as between the atoms. At the conduction-band bottom it is so large that the named shells are a poor description. Most metals' empty p shells aren't projected on, so their neighbours' counts and shares take in part of that weight."]}, "run_times": {"this_property": ["Our DFT code, r²SCAN single point with density of states (62 atoms, 48 k-points, 486-point k-mesh for the density of states): 4.9 min on 16 vCPUs (AMD EPYC)."]}}